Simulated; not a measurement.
{"formula": "Tb4Ni10Ga21", "space_group": "C2/m", "property": "Bader charges", "method": {"name": "r²SCAN, with Bader's analysis of the density", "program": "our DFT code", "known_error": "In our tests on ten compounds of lanthanides with 4f in the core, our DFT code's charge on the lanthanide was 0.03 to 0.08 e higher than VASP's, and no other element's differed by more."}, "notes": ["Sites are numbered by element in the order of the structure's list, and are given only where an element's atoms differ by 0.05 e or more.", "A Bader charge is not an oxidation state: in a salt it's usually smaller, and in an alloy it also counts how the atoms share the space.", "Our own script averages the atoms' charges, and gives any maximum of the density on a bond between two like atoms of a non-metal or metalloid to those atoms.", "Electrons between the atoms, as in an electride, count as an atom's unless the density has a maximum there.", "The remaining notes are on the crystal's structure and ground state.", "Tb is calculated as trivalent, with its 4f electrons held in the core, so their moment and levels are left out. Its PAW file is pslibrary's, regenerated with an added f projector that was set by agreement with VASP."], "values": {"mean_charges_e": {"Tb": 1.48, "Ni": -0.63, "Ga": 0.02}, "charges_of_unlike_sites_e": {"Ni1": -0.62, "Ni2": -0.61, "Ni3": -0.72, "Ni4": -0.64, "Ni5": -0.57, "Ga1": 0.13, "Ga2": -0.14, "Ga3": 0.14, "Ga4": -0.12, "Ga5": 0.0, "Ga6": -0.11, "Ga7": -0.15, "Ga8": -0.03, "Ga9": 0.2, "Ga10": 0.19, "Ga11": 0.18}, "mean_basin_volumes_Å3": {"Tb": 16.0, "Ni": 14.2, "Ga": 15.4}}, "structure": {"cell": {"a": 20.777, "b": 4.058, "c": 15.293, "beta": 124.87}, "sites": [["Tb", "4i", 0.271, 0, 0.6775], ["Tb", "4i", 0.3806, 0, 0.1672], ["Ni", "4i", 0.0013, 0, 0.6846], ["Ni", "4i", 0.153, 0, 0.3898], ["Ni", "4i", 0.2511, 0, 0.8856], ["Ni", "4i", 0.3687, 0, 0.3965], ["Ni", "4i", 0.4761, 0, 0.8942], ["Ga", "2a", 0, 0, 0], ["Ga", "4i", 0.0399, 0, 0.8689], ["Ga", "4i", 0.1016, 0, 0.4985], ["Ga", "4i", 0.1128, 0, 0.204], ["Ga", "4i", 0.1259, 0, 0.6937], ["Ga", "4i", 0.2033, 0, 0.0035], ["Ga", "4i", 0.2529, 0, 0.2061], ["Ga", "4i", 0.2996, 0, 0.4973], ["Ga", "4i", 0.3832, 0, 0.9471], ["Ga", "4i", 0.4347, 0, 0.7042], ["Ga", "4i", 0.4949, 0, 0.4102]], "relaxed_in": "r²SCAN", "starting_structure": "a calculated one from the Materials Project"}, "ground_state": {"method": "r²SCAN", "program": "our DFT code", "energy_above_hull_meV_per_atom": 13, "magnetic_order_without_4f_moments": "none"}, "run_times": {"this_property": ["Our DFT code, r²SCAN single point with Bader charges (35 atoms, 192 k-points): 1.8 min on 16 vCPUs (AMD EPYC)."]}}